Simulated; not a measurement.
{"fragment": "CHOH", "formula": "CH2O", "face": "γ-TiAl(110)", "about": "Part of a network of reactions for the thermal atomic layer deposition of TiAl on itself. The slab was cut from the crystal at rev-vdW-DF2's lattice (a = 2.808, c = 4.064 Å), and is 8.4 Å thick, with its lowest 57% of atoms held and Al outermost. Its indices are those of the usual four-atom cell, whose a is √2 times that one. In rev-vdW-DF2 it had the lowest surface energy, by only 1 to 3%, of 8 endings of 5 low-index faces that aren't polar, each in its smallest cell, at chemical potentials midway between those of the film's equilibria with its two neighbouring solids. In rev-vdW-DF2's tests of this slab with Cl, CO and an adatom, a finer k-mesh than the energies' moved an energy of adsorption by up to 0.02 eV (1.3%), a wider cell (where the site was the same) by 0.02 eV (1.4%), and more held layers by 0.09 eV (6.0%), where the percentages are of those energies' mean size. The film is taken to be this form of the crystal, though it may grow in another, or be amorphous. The clean slab has no moment in rev-vdW-DF2, but r²SCAN+rVV10 has a magnetic state that is 5 meV an atom lower, which isn't used.", "method": "Plane-wave PAW DFT. rev-vdW-DF2 made the structures and vibrations, from starts that learned potentials proposed, and r²SCAN+rVV10, optB88-vdW and RPBE are single points on those structures. optB88-vdW is close kin to rev-vdW-DF2, so their agreement shows little, and RPBE has no dispersion, so it binds large fragments too weakly. A star marks what is adsorbed. Each fragment is alone in its cell on a clean face, where a film that grows is crowded and rough. Energies are electronic, with no zero-point energy unless they say so. The slab is Al48Ti36, with its lowest 48 atoms held, in a cell of 1.37 nm² by 25 Å, with a dipole correction. Its k-mesh is 2×2 shifted for structures and 3×3 for energies, which are extrapolated from a Gaussian smearing of 0.2 eV. Each energy had a search for lower electronic states. rev-vdW-DF2's also tested for a magnet, and the other methods have spin only where it found one. Free molecules and solids were relaxed in rev-vdW-DF2 too, in cells and meshes of their own, and each method has one cutoff for them and the slab. Atoms count as bonded within 1.22 times the sum of their covalent radii plus 0.1 Å, and hollows of different stacking aren't told apart. Wavenumbers are with the slab held still, so by the reduced mass the stretch of a bond to one of its atoms is too low, by up to about half where that atom is much the lighter.", "search": "The learned potential PET-MAD relaxed 40 starts, which were made by docking it at random sites. It then tried 16 changes to the lowest. Another learned potential relaxed 96 more starts. DFT relaxed 5 of the proposed structures.", "known_errors": ["Against 9 binding energies of H, O and small molecules on Ru, Rh and Ir, derived from measurements, the mean absolute error was 0.33 eV (29% of the mean size) in rev-vdW-DF2, 0.49 (43%) in r²SCAN+rVV10, 0.33 (29%) in optB88-vdW and 0.29 (25%) in RPBE. In rev-vdW-DF2, all of them were too strong. RPBE's error is mostly that of NH₃ and two alkanes, which it binds too weakly or not at all. In rev-vdW-DF2, 7 differences between them of over 0.2 eV (0.61 on average) were 25% off, and 100% had the right sign. So rev-vdW-DF2 missed our pass mark (0.2 eV and 25%, with differences under 50% off and 85% right in sign). Trends between faces are barely tested. No measured case had a halogen, a precursor or a large ligand, or was on Mo or a compound.", "A random 75 early fragments were searched again, about three times as hard and from another seed. In rev-vdW-DF2 that found a state over 0.1 eV lower (3% of a mean formation energy) in 6 of them, by at most 0.8 eV. The larger ones among them had had about 50 to 65 starts on PET-MAD, where later ones have 112."], "formation_energy_eV": {"reaction": "CH4(g) + H2O(g) → CHOH* + 2 H2(g)", "rev-vdW-DF2": 1.5, "r²SCAN+rVV10": 1.65, "optB88-vdW": 1.49, "RPBE": 2.31, "range": "0.82 eV, 47% of their mean size (0.16 eV without RPBE)", "signs": "agree"}, "in_rev-vdW-DF2": {"bonded": "C to 2 Al and 2 Ti; H to 1 Ti; O to 1 Al", "bonds_to_the_slab_Å": {"C1–Al(s)": [2.13, 2.22], "C1–Ti(s)": [2.17, 2.19], "H2–Ti(s)": [1.93], "O3–Al(s)": [2.02]}, "own_bonds_Å": {"C1–H2": 1.16, "C1–O3": 1.55, "O3–H4": 0.98}, "bader_charge_e": -1.7, "bader_charges_e": {"C1": -1.08, "H2": -0.04, "O3": -1.12, "H4": 0.55}, "work_function_eV": {"clean": 4.29, "with_it": 4.15}, "d_band_centre_of_the_bonded_atoms_when_clean_eV": 1.13, "largest_move_of_a_slab_atom_Å": 0.23, "wavenumbers_cm-1": "159 205 298 355 445 624 639 686 1072 1465 2304 3486", "poses_and_their_eV_above_it_on_the_structures_mesh": [["C to 2 Al and 2 Ti; H to 1 Ti; O to 1 Al", 0.0], ["C to 2 Al and 2 Ti; H to 1 Ti", 0.06], ["C to 2 Al and 2 Ti; H to 1 Ti; O to 1 Al", 0.09]], "structure_Å": "C1 0.00 0.00 0.38; H2 -0.13 -1.13 0.57; O3 0.85 0.22 1.67; H4 0.72 1.16 1.89; Ti(s) 0.15 -1.37 -1.32; Ti(s) 0.06 1.41 -1.26; Al(s) 2.21 0.08 0.18; Al(s) -2.11 0.13 0.13"}, "doubts": ["Some of these results are doubtful; see the notes after them."], "notes_on_the_results": {"doubts": ["In DFT 2 of its 5 starts didn't stay whole, and the lowest of those became CH* + OH*, so this minimum may be a high and short-lived one, whose energy is no guide to how strongly the face binds it."]}, "run_times": ["a search for a fragment's poses with the learned potential PET-MAD (88 atoms): 172 s on 16 vCPUs (AMD EPYC).", "relaxations with a learned potential, and not DFT (88 atoms): 17 s on one shared H100.", "rev-vdW-DF2 relaxation of a slab, 6 runs (84 to 88 atoms): 24 to 1,357 s each on 16 vCPUs (AMD EPYC, Intel Xeon).", "rev-vdW-DF2 single point on a slab, with a search for lower electronic states, 4 runs (84 to 88 atoms): 22 to 422 s each on 16 vCPUs (AMD EPYC, Intel Xeon).", "r²SCAN+rVV10 single point on a slab, with a search for lower electronic states, 2 runs (84 to 88 atoms): 85 to 295 s each on 16 vCPUs (AMD EPYC, Intel Xeon).", "optB88-vdW single point on a slab, with a search for lower electronic states, 2 runs (84 to 88 atoms): 35 to 59 s each on 16 vCPUs (AMD EPYC).", "RPBE single point on a slab, with a search for lower electronic states, 2 runs (84 to 88 atoms): 26 to 64 s each on 16 vCPUs (AMD EPYC).", "rev-vdW-DF2 force constants of an adsorbate by finite differences in the DFT code (88 atoms): 298 s on 16 vCPUs (AMD EPYC)."]}